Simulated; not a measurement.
{"formula": "BiCoO3", "space_group": "P4mm", "property": "piezoelectric response", "method": {"name": "r²SCAN+U (U = 2.3 eV on Co), from the Berry phases and stresses of strained cells, the Born charges and the vibrations at Γ, at 0 K, with those charges from Berry phases, and with the electronic permittivity in HSE06, in its magnetic order", "program": "dft", "known_error": "In our tests of r²SCAN on three crystals like wurtzite, d₃₃ was 2 to 20% from the measured one, and a soft crystal's coefficients, or those whose electrons' and atoms' parts largely cancel, can be much further off; none of those tests was on a magnet."}, "notes": ["Perturbation theory here doesn't take r²SCAN with spin, so the electronic permittivity, on which k² and g rest in part, is HSE06's. In our tests HSE06's electronic permittivity was 5% below the measured one in MnO, and 7 to 25% below PBEsol+U's in four oxides.", "The coefficients are the independent ones of one domain, in Voigt's notation, with x along a and y in the plane of a and b. e is for a held strain, and d for a free crystal. Both change sign in the inverted crystal.", "The values leave out spin–orbit coupling.", "The remaining notes are on the crystal's structure and ground state.", "In our tests on oxides, the gap in r²SCAN with a U missed measured ones by 0.5 eV on average, and was about as often too wide as too narrow.", "With spin–orbit coupling a gap in r²SCAN+U is usually too narrow, so it needn't be nearer the real one than the gap without.", "r²SCAN+U can choose the wrong magnetic order, or give one to a crystal that really has none."], "values": {"largest_longitudinal_e_C_per_m2": 3.9, "largest_longitudinal_d_pC_per_N": 78.6, "largest_shear_d_pC_per_N": 194, "size_of_hydrostatic_d_pC_per_N": 19.3, "largest_longitudinal_g_mV_m_per_N": 126, "largest_thickness_coupling_k2_percent": 32.4, "largest_shear_thickness_coupling_k2_percent": 58.8, "largest_clamped_film_e31f_C_per_m2": 4.45, "largest_harvesting_figure_GPa": 36.7, "e_C_per_m2": {"e15": 3.86, "e31": 1.44, "e33": 1.67}, "d_pC_per_N": {"d15": 194, "d31": 2.7, "d33": 13.8}, "elastic_constants_GPa": {"C11": 183, "C12": 96.5, "C13": 48.9, "C33": 102, "C44": 19.9, "C66": 92.9}}, "structure": {"cell": {"a": 3.723, "c": 4.76}, "sites": [["Bi", "1a", 0, 0, 0], ["Co", "1b", 0.5, 0.5, 0.4265], ["O", "1b", 0.5, 0.5, 0.7932], ["O", "2c", 0.5, 0, 0.2711]], "relaxed_in": "r²SCAN+U (U = 2.3 eV on Co)", "starting_structure": "a calculated one from the Alexandria database"}, "ground_state": {"method": "r²SCAN+U", "program": "dft", "energy_above_hull_meV_per_atom": 42, "magnetic_order": "antiferromagnetic"}, "notes_on_the_results": {"notes": ["The longitudinal e is largest in size along any direction 50° from c, at +3.90 C/m². Of that, −0.18 comes from the electrons with the atoms held, and +4.08 from the atoms' shifts, to which the vibration at 80 cm⁻¹ (51% O, 28% Bi and 21% Co, by kinetic energy) gives +3.20.", "A plate's most nearly longitudinal thickness vibration has a coupling k² of up to 32.4%, with the plate's normal along (x, y, z) = (0.50, 0.00, 0.86). Along it, the static permittivity with the cell held is 23.5, and the stiffness against stretching is 102 GPa. A shear thickness vibration's k² is up to 58.8%, with the normal along any direction normal to c. Its motion is along (x, y, z) = (0.00, 0.00, 1.00) if the normal lies along x, with an e of 3.86 C/m² in size and a stiffness at zero field of 19.9 GPa. The static permittivity along that normal is 59.4.", "In a film that its substrate holds in the plane, the transverse coefficient e₃₁,f, which is the charge on its faces for a stretch in the plane, is up to 4.45 C/m² in size, with the film's normal along any direction 59° from c. With that normal, e₃₁,f is −4.45 C/m² for a stretch along (x, y, z) = (−0.51, 0.00, 0.86) if the normal lies between x and z, against −1.21 for one across that. Of the −4.45, −0.06 comes from the electrons with the atoms held, and −4.39 from the atoms' shifts, to which the vibration at 80 cm⁻¹ (51% O, 28% Bi and 21% Co, by kinetic energy) gives −5.32. The harvesting figure e₃₁,f²/ε is up to 36.7 GPa, with the normal along (x, y, z) = (0.48, 0.48, 0.74), where e₃₁,f is 3.93 C/m² in size and the film's relative permittivity is 47.5.", "In size, the largest longitudinal d is 78.6 pC/N, along any direction 53° from c. The largest voltage coefficient g of a plate with electrodes on its faces, which is d over the free crystal's permittivity, both along its normal, is 126 mV m/N, along any direction 24° from c. The largest shear coefficient of any cut is 194 pC/N in size, with the field along any direction normal to c, and the shear in a plane that contains the field. The hydrostatic coefficient, which is the polarisation that an equal pressure on all sides gives, is 19.3 pC/N in size. For a field along the polar axis, in whichever sense gives the larger result, the least of the three principal strain coefficients is 2.7 pC/N, so the crystal swells in every direction.", "For comparison, the crystal was relaxed again and calculated wholly in PBEsol, with a U of 3.32 eV on Co. Its volume there is 1.8% smaller. Its gap on the k-mesh is then 1.58 eV. That gives a largest longitudinal e of 3.84 C/m² and d of 71.6 pC/N. That relaxation, and any run in PBEsol with phonons or Berry phases, count in this record's times, but not in its values."]}, "run_times": {"this_property": ["r²SCAN+U finite-difference Γ-point phonons with their ground state (10 atoms, 108 k-points, spin-polarised): 58 s on 16 vCPUs (Intel Xeon).", "r²SCAN+U single point with Berry-phase polarisation, 16 runs (10 atoms, spin-polarised): from 20 s (150 k-points) to 64 s (6×6×6 k-mesh) on 4 vCPUs (Intel Xeon), summing to 12 min.", "r²SCAN+U single point with Berry-phase polarisation, 2 runs (10 atoms, 6×6×6 k-mesh, spin-polarised): 31 to 37 s each on 16 vCPUs (Intel Xeon).", "HSE06 single point (10 atoms, 36 k-points, spin-polarised): 48 s on 16 vCPUs (Intel Xeon).", "HSE06 DFPT permittivity and Born charges with their ground state (10 atoms, 36 k-points, further k-points of its own for the field's response, spin-polarised): 6.5 min on 16 vCPUs (Intel Xeon).", "PBEsol+U single point, 4 runs (10 atoms, spin-polarised): from 6 s (36 k-points, light settings) to 11 s (72 k-points) on 4 vCPUs (Intel Xeon), summing to 32 s.", "PBEsol+U search for the lowest filling of the orbitals, 2 runs (10 atoms, 3×3×3 k-mesh, spin-polarised, light settings): 5 s each on 4 vCPUs (Intel Xeon).", "PBEsol+U relaxation (10 atoms, 72 k-points, spin-polarised, 8 steps): 17 s on 4 vCPUs (Intel Xeon).", "PBEsol+U relaxation (10 atoms, 288 k-points, spin-polarised, 2 steps): 5 s on 16 vCPUs (Intel Xeon).", "PBEsol+U single point with band energies, 3 runs (10 atoms, 288 k-points, spin-polarised): from 16 s (bands at 10 k-points) to 25 s (bands at 55 k-points) on 4 vCPUs (Intel Xeon), summing to 58 s.", "PBEsol+U DFPT Γ-point phonons, permittivity and Born charges with their ground state (10 atoms, 108 k-points, further k-points of its own for the field's response, spin-polarised): 32 s on 16 vCPUs (Intel Xeon).", "PBEsol+U DFPT Γ-point phonons with their ground state (10 atoms, 432 k-points, spin-polarised): 66 s on 16 vCPUs (Intel Xeon).", "PBEsol+U single point with Berry-phase polarisation, 5 runs (10 atoms, 7×7×7 k-mesh, spin-polarised): 17 to 37 s each on 4 vCPUs (Intel Xeon), summing to 2.4 min.", "Together these used 4.0 vCPU-hours."]}}